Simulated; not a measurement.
{"material": "amorphous Ag₂₅Se₇₅", "nominal_atomic_percent": {"Ag": 25.0, "Se": 75.0}, "how_its_cells_were_made": "The learned potential PET-MAD-S 1.6 cooled 6 melts of about 100 atoms (starting temperature 700 to 800 K) at 5.5 to 6.2 K/ps, under 1 GPa and with its pressure corrected to DFT's, to 45% of their starting temperature, and then to 300 K in a few ps. VASP, in r²SCAN+rVV10 without spin, then relaxed each glass's atoms and volume at 0 K. The melts were cooled under a load, which was chosen to bring six trial glasses near their measured densities. So fast a quench leaves more disorder than a real glass has, and the composition may really crystallise or unmix.", "cells": 6, "density": {"method": "The volume that VASP's r²SCAN+rVV10 gave after the learned potential's quench.", "known_error": "It was about 4% under the measured density in 32 chalcogenide glasses and films.", "g_per_cm3": 5.72}, "thermal_conductivity": {"method": "Calculated by the harmonic theory of Allen and Feldman, in r²SCAN+rVV10 without spin, by our plane-wave PAW DFT code. That relaxed each cell's atoms again at its volume, to 0.003 eV/Å, and found its force constants by perturbation theory, at 420 eV and Γ. They were interpolated to 4×4×4 wavevectors. The long-ranged forces of the Born charges are left out in every cell, where the filled and empty levels at that k-point, which may be a defect's, lie within 0.5 eV, and the levels there are smeared by 0.05 eV. A mode's diffusivity sums its couplings to the others by the heat flux, and we gave that sum's delta function a Gaussian's standard deviation of 0.32 to 0.35 meV, which is four spacings of the lower half of the modes. The modes have Bose–Einstein statistics, and the structure is frozen at every temperature. Anharmonicity, the long free paths of sound waves, any electrons' heat and a film's interfaces are left out.", "known_error": "It usually reads low, and it failed its check on changes. For about 35 chalcogenide glasses and films at room temperature, it gave a median of about 0.75 of the measured value, and 0.6 to 1.15 for eight in ten. Most bulk selenides read about 0.7, as did Ge₂Sb₂Te₅, the best-measured film, while one laboratory's films and two Te-rich glasses mostly read high. It followed the changes among bulk Ge–Ga–Se glasses, but among like tellurides it did worse than assuming none. Other temperatures are unchecked, and many such glasses soften or crystallise below 600 K.", "numerical_tests": "In tests on about ten chalcogenide cells, another k-point moved the value at 300 K by up to 4%, and the recommended 500 eV by about 1% at most. Leaving out the Born charges' forces lowered it by 2 to 6%. VASP's force constants, with our own sum, gave 7% more in one cell. Twice the atoms moved GeSe₂'s by −1 ± 3%.", "cautions": ["Some of these results are doubtful; see the notes after them."], "at_300_k_w_per_m_k": 0.192, "its_standard_error_over_the_cells": 0.003, "by_cell_at_300_k_w_per_m_k": {"1": 0.197, "2": 0.19, "3": 0.186, "4": 0.186, "5": 0.206, "6": 0.187}, "thermal_diffusivity_at_300_k_mm2_per_s": 0.12, "by_temperature_w_per_m_k": {"100 K": 0.177, "150 K": 0.186, "200 K": 0.189, "250 K": 0.191, "300 K": 0.192, "400 K": 0.193, "500 K": 0.193, "600 K": 0.194}, "notes_on_the_results": {"cautions": ["In cells 3, 5 and 6, some interpolated modes away from Γ are imaginary, and are left out."]}}, "minimum_thermal_conductivity": {"method": "Cahill and Pohl's formula, for comparison, with the speeds of sound from Voigt's averages of VASP's r²SCAN+rVV10 elastic constants. For those a learned potential proposed how the ions follow a strain.", "known_error": "It reads high. For about 35 chalcogenides, the value at 300 K was a median 1.3 times the measured one, and 1.1 to 2.1 for eight in ten. Such cells' Young's moduli average about 14% under the measured ones, so the speeds are probably a little low.", "longitudinal_and_transverse_speeds_km_per_s": [2.66, 1.3], "at_300_k_w_per_m_k": 0.34, "at_high_temperature_w_per_m_k": 0.34}, "thermodynamics": {"method": "Our harmonic sums over the same r²SCAN+rVV10 modes of our DFT code, at constant volume.", "known_error": "They weren't checked against measurements. They leave out anharmonicity, expansion, the glass transition and the configurational entropy.", "heat_capacity_j_per_g_k": {"100 K": 0.224, "150 K": 0.255, "200 K": 0.268, "250 K": 0.275, "300 K": 0.279, "400 K": 0.284, "500 K": 0.286, "600 K": 0.287}, "vibrational_entropy_at_300_k_j_per_k_and_mole_of_atoms": 45.7, "zero_point_energy_mev_per_atom": 21.5}, "vibrations": {"method": "Our sums over the same harmonic r²SCAN+rVV10 modes and Allen–Feldman diffusivities of our DFT code, with the cells pooled. A participation ratio is 1 where all atoms share a mode's energy equally.", "known_error": "They weren't checked against measurements. In four cells of various glasses, VASP's wavenumbers agreed within about 5 cm⁻¹ (root mean square). So small a cell describes the lowest band poorly, and overstates a localised mode's participation ratio.", "columns": ["per cent of the modes", "their mean diffusivity in mm²/s", "per cent of the conductivity at 300 K", "their mean participation ratio at Γ"], "by_wavenumber_per_cm": {"0 to 20": [2.6, 0.424, 9.4, 0.3], "20 to 40": [11.3, 0.237, 23.0, 0.39], "40 to 60": [14.1, 0.189, 22.8, 0.46], "60 to 80": [12.0, 0.156, 16.0, 0.46], "80 to 100": [10.0, 0.119, 10.2, 0.41], "100 to 120": [8.6, 0.093, 6.7, 0.34], "120 to 140": [8.9, 0.077, 5.7, 0.29], "140 to 160": [7.4, 0.06, 3.7, 0.23], "160 to 180": [4.9, 0.024, 1.0, 0.12], "180 to 200": [4.2, 0.012, 0.4, 0.08], "200 to 220": [2.9, 0.009, 0.2, 0.07], "220 to 240": [4.4, 0.013, 0.4, 0.07], "240 to 260": [6.0, 0.01, 0.4, 0.07], "260 to 280": [2.3, 0.004, 0.1, 0.04], "280 to 300": [0.7, 0.001, 0.0, 0.03]}}, "run_times": ["r²SCAN+rVV10 relaxation, perturbation theory and Allen–Feldman sums in our DFT code, 6 runs (97 to 103 atoms): 3,114 to 4,040 s each on 16 vCPUs (AMD EPYC)."]}